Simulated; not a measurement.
{"formula": "Cs2PdBr3F", "space_group": "Amm2", "property": "band gap", "method": {"name": "HSE06, without phonons or spin–orbit coupling, but for the values that name the coupling", "program": "dft", "known_error": "We have no test on such crystals, and in our tests on nine compounds of Pd, Pt or Ir without moments, none an oxide, fluoride or chloride, HSE06 missed the measured gap by 0.3 eV on average, either way."}, "notes": ["If this gap lies between the filled and the empty d levels of Pd, excitations within that shell can absorb light far below it.", "Coordinates of k are in the reciprocal axes of the conventional cell."], "values": {"band_gap_eV": 2.81, "gap_type": "direct", "valence_top_at": "zone-boundary point k = (0, 0, 1)", "conduction_bottom_at": "zone-boundary point k = (0, 0, 1)", "least_direct_gap_eV": 2.81, "band_gap_with_spin_orbit_eV": 2.72}, "structure": {"cell": {"a": 4.457, "b": 9.48, "c": 11.312}, "sites": [["Cs", "4d", 0, 0.2067, 0], ["Pd", "2b", 0.5, 0, 0.2479], ["Br", "2b", 0.5, 0, 0.4604], ["Br", "4e", 0.5, 0.2593, 0.2454], ["F", "2b", 0.5, 0, 0.0679]], "relaxed_in": "r²SCAN+rVV10", "starting_structure": "a calculated one, made by putting other elements into a structure from the Materials Project or the Crystallography Open Database and relaxing it with the learned potential PET-OMat"}, "ground_state": {"method": "r²SCAN+rVV10", "program": "dft", "energy_above_hull_meV_per_atom": 23, "band_gap_eV": 1.6, "magnetic_order": "none"}, "notes_on_the_results": {"notes": ["The gap with spin–orbit coupling is HSE06's, less the 0.09 eV that the coupling takes from the gap in r²SCAN on this structure."]}, "run_times": {"this_property": ["HSE06 single point with band energies (7 atoms, 45 k-points, bands at 8 k-points): 25 s on 16 vCPUs (Intel Xeon).", "r²SCAN single point, 2 runs (7 atoms): 9 s (45 k-points) and 19 s (168 k-points) on 4 vCPUs (Intel Xeon).", "r²SCAN single point with band energies, 2 runs (7 atoms, 45 k-points): 10 s (bands at 16 k-points) and 19 s (bands at 72 k-points) on 4 vCPUs (Intel Xeon).", "r²SCAN+SOC single point with band energies (7 atoms, 45 k-points, with a search for the band edges over many further k-points): 48 s on 16 vCPUs (Intel Xeon).", "Together these used 23 vCPU-minutes.", "Of these, the runs added for a study of the band edges with spin–orbit coupling (methods run: r²SCAN, r²SCAN+SOC) used 17 vCPU-minutes.", "A calculation may also rest on runs that weren't added for it."]}}